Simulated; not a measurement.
{"material": "amorphous SiO₂/largely crystalline HfO₂ with an oxide layer of 50% Ra and 50% Yb", "family": "dipole layers between amorphous silica and largely crystalline hafnia", "design": {"dopant": "Yb", "codopant": "Ra", "share": 50}, "added_cations_1e14_per_cm2": {"Ra": 3.63, "Yb": 3.63}, "method": "Learned potentials made this structure. NEP89 quenched the two films, and PET-MAD relaxed them, and then, with every mass set to 25 u, melted the middle of the stack at 5000 K, held it at 3200 K for 4.5 ps, cooled it to 1400 K in 9 ps and then to 100 K, and relaxed it. r²SCAN in VASP at 420 eV (PAW, Γ point, dipole correction) then relaxed it for up to 12 steps, towards 0.12 eV/Å. Atoms tagged 0 stayed where the potentials put them, and those tagged 2 moved as one body. A threshold shift is the vacuum step of a blank, which is the same stack with a layer of HfO₂, less this stack's. The learned potential is poor for open 4f shells, so it melted Lu in place of Yb, and only the DFT relaxation tells the two apart. There Yb is trivalent, with its 4f electrons held in the core, so their levels are left out of the gap. Our DFT code has no PAW file of Eu, Gd or Yb with 4f in the core, so VASP calculated these cells. The undoped ones are our DFT code's.", "check_against_measurements": "This method missed its check: for six elements, differences between mean shifts were 0.32 V off, where 0.25 was allowed and predicting no change gives 0.44. That supports a large change's direction, and not its size. The other quantities are unchecked. No measured shift was compared for Ra. No measured shift was compared for Yb.", "limits": "There is no silicon channel, gate metal or fixed charge, and the layer was put at the interface by hand. The potentials have no explicit long-range electrostatics. PET-MAD's energies favour large dipoles more than r²SCAN's do, so it probably exaggerates differences between layers. The slab's free faces can set its gap. The melt's height is fixed by an assumed volume for each oxide, which the added thickness mostly repeats.", "note": "This is one small glass. Its step scatters from glass to glass by 0.6 to 1.2 V, depending on the layer, so only the mean of many is a prediction. A state's shares are of its weight inside VASP's PAW spheres, and another division would give other shares.", "zero_of_the_shifts": "The blank only adds HfO₂ to HfO₂, which should shift nothing, yet its vacuum step lies 0.26 ± 0.05 V from that of the stack with no layer, for an unknown cause. So the zero of these shifts is unsure by about that much, and those from the blank were mostly more negative than the measured ones.", "threshold_shift_of_all_cells_V": {"mean": -0.791, "standard_error": 0.085, "cells": 128, "mean_from_the_stack_with_no_layer": -0.526}, "r2SCAN": {"vacuum_step_hafnia_less_silica_eV": -1.728, "slab_gap_eV": 3.84, "highest_filled_state_shares": {"Si": 0.01, "O": 0.93, "Hf": 0.01, "Yb": 0.0, "Ra": 0.05}, "lowest_empty_state_shares": {"Si": 0.0, "O": 0.14, "Hf": 0.86, "Yb": 0.0, "Ra": 0.0}, "threshold_shift_V": 0.323, "largest_force_left_eV_per_angstrom": 0.543, "dopants": {"Ra": {"effective_coordination_number": 6.49, "oxygen_bond_angstrom": 2.868, "share_of_its_oxygens_on_Si": 0.38, "share_of_its_oxygens_on_Hf": 0.71}, "Yb": {"effective_coordination_number": 4.61, "oxygen_bond_angstrom": 2.162, "share_of_its_oxygens_on_Si": 0.56, "share_of_its_oxygens_on_Hf": 0.5}}, "Si_O_Si_bridges": 39, "oxygens_on_one_Si": 18, "O_O_bonds": 0}, "structure_from_the_learned_potentials": {"cell_angstrom": [10.5, 10.5, 29.0], "elements": "Si O Si O O Si Si O Si O O O O Si O Si O O O O Si O Si O O Si Si Si O O O O Si O O Si O O O Si O O O Si O Si O O O O O O O Si Si O O O O O O O Si Si Si O Si O O Si O O O Hf O O O Hf Hf O Hf O O O O O O O O O O Hf O O O Hf O O O Hf O O O O O Hf O O O Hf O Hf O Hf Hf O Hf O O O O O Hf Hf O Hf Hf O O O Hf O Hf Hf O O Hf O O O Hf O Hf Hf Yb O Ra Yb O O O O O Yb O Yb Ra O O Ra O Ra", "tags": "000011000110111111111010000111101010110101001101010011001110000000001100122111212212122122211111112122112221221221221211122211112212211221222111111111111111111111", "positions_angstrom": [[4.75, 7.036, 8.426], [2.42, 5.132, 5.68], [0.911, 1.338, 5.945], [9.968, 1.146, 5.176], [7.197, 0.23, 12.2], [7.386, 5.69, 9.083], [4.015, 5.354, 6.058], [6.361, 6.863, 8.636], [9.177, 10.267, 5.609], [0.143, 6.344, 11.637], [6.608, 1.237, 9.823], [8.077, 5.046, 7.778], [0.512, 0.553, 12.776], [3.218, 10.155, 9.662], [8.576, 6.249, 10.079], [2.28, 7.718, 17.155], [2.63, 4.353, 10.314], [9.114, 4.18, 11.572], [4.254, 0.625, 8.819], [2.202, 9.027, 8.979], [1.681, 4.753, 9.143], [4.184, 5.686, 7.666], [4.541, 7.912, 11.21], [8.884, 2.545, 7.89], [4.571, 6.675, 5.269], [6.017, 2.934, 6.032], [1.333, 4.062, 6.273], [6.327, 1.359, 11.45], [3.661, 7.273, 12.423], [6.743, 4.569, 10.118], [4.232, 9.392, 10.703], [9.097, 10.41, 7.249], [9.809, 5.318, 10.677], [2.568, 8.235, 5.289], [2.292, 0.458, 10.791], [8.727, 3.839, 6.917], [7.761, 7.184, 17.265], [4.844, 1.565, 12.02], [7.56, 3.459, 5.828], [8.574, 7.432, 15.828], [10.188, 4.301, 6.28], [7.098, 2.728, 11.925], [1.618, 2.688, 5.439], [0.97, 7.788, 8.641], [1.647, 6.362, 8.778], [0.039, 7.946, 11.355], [4.386, 8.223, 7.365], [6.056, 7.887, 11.686], [6.209, 0.022, 7.284], [10.361, 8.132, 9.742], [0.701, 8.116, 7.107], [10.209, 9.089, 5.088], [9.62, 0.761, 9.684], [1.828, 10.282, 12.199], [6.171, 10.5, 5.654], [0.667, 1.459, 7.544], [9.208, 8.583, 12.027], [7.011, 5.314, 12.644], [4.188, 6.97, 9.927], [5.818, 1.536, 5.193], [7.659, 10.104, 5.079], [1.819, 3.884, 7.795], [4.148, 8.184, 5.743], [5.887, 1.155, 8.394], [1.2, 8.951, 5.803], [4.926, 4.071, 5.64], [9.696, 1.158, 8.135], [5.078, 9.391, 5.153], [5.48, 3.109, 14.648], [7.491, 4.225, 11.583], [1.77, 10.483, 5.814], [5.759, 2.565, 7.603], [9.32, 6.108, 15.303], [4.205, 2.558, 23.497], [0.204, 9.561, 21.909], [7.914, 9.696, 18.982], [5.933, 2.313, 17.711], [5.992, 9.58, 19.735], [6.871, 7.807, 22.394], [3.658, 6.937, 17.57], [4.207, 6.056, 23.496], [3.062, 0.808, 23.919], [4.202, 1.024, 19.304], [5.504, 7.806, 23.867], [1.328, 8.72, 11.913], [0.207, 6.06, 21.908], [5.455, 9.56, 21.91], [2.541, 9.285, 17.654], [0.252, 4.307, 23.863], [7.981, 2.557, 22.105], [7.983, 6.058, 22.104], [3.451, 8.093, 14.252], [6.474, 7.663, 20.271], [4.654, 9.172, 15.404], [7.58, 4.392, 16.978], [4.756, 6.614, 19.86], [1.491, 4.31, 20.224], [5.579, 9.141, 17.832], [8.311, 4.308, 23.916], [0.472, 5.987, 19.629], [5.452, 2.559, 21.91], [3.063, 7.808, 23.918], [0.998, 3.837, 15.633], [9.153, 6.861, 19.491], [0.202, 2.556, 21.906], [9.456, 2.556, 23.493], [3.06, 4.308, 23.921], [4.044, 8.446, 19.902], [5.502, 4.307, 23.866], [9.459, 9.557, 23.497], [6.286, 0.755, 15.64], [9.456, 6.056, 23.494], [0.255, 0.809, 23.866], [9.759, 4.353, 16.25], [1.62, 4.308, 22.393], [2.733, 9.559, 22.106], [6.877, 2.629, 15.921], [5.455, 6.057, 21.909], [1.511, 7.685, 20.292], [2.005, 7.738, 15.554], [5.792, 6.095, 18.269], [8.313, 0.81, 23.921], [4.207, 9.558, 23.495], [6.87, 0.808, 22.395], [7.015, 4.175, 20.066], [2.145, 9.493, 19.625], [9.299, 8.562, 18.338], [4.141, 3.922, 19.539], [2.73, 2.559, 22.108], [2.734, 6.057, 22.107], [7.745, 5.46, 18.611], [5.503, 0.809, 23.868], [1.619, 0.807, 22.392], [5.604, 7.567, 16.527], [4.608, 6.615, 15.058], [7.982, 9.558, 22.113], [1.622, 7.808, 22.392], [6.742, 0.95, 20.306], [8.313, 7.805, 23.92], [0.254, 7.809, 23.865], [6.869, 4.308, 22.392], [9.803, 4.677, 18.32], [2.567, 2.586, 19.63], [5.664, 2.599, 19.658], [9.213, 0.254, 11.599], [0.251, 9.761, 18.842], [0.839, 1.01, 15.586], [4.622, 0.416, 17.063], [1.776, 2.401, 17.958], [1.039, 6.911, 17.87], [3.432, 1.391, 15.611], [9.521, 8.66, 16.297], [8.934, 2.59, 15.706], [7.563, 7.325, 12.822], [2.976, 10.039, 13.366], [4.801, 0.899, 14.082], [9.48, 1.616, 19.552], [7.267, 7.786, 14.913], [0.096, 4.558, 9.539], [4.189, 4.396, 12.081], [1.688, 0.853, 20.324], [3.438, 4.238, 16.376]]}, "structure_after_r2SCAN": {"cell_angstrom": [10.5, 10.5, 29.0], "elements": "Si O Si O O Si Si O Si O O O O Si O Si O O O O Si O Si O O Si Si Si O O O O Si O O Si O O O Si O O O Si O Si O O O O O O O Si Si O O O O O O O Si Si Si O Si O O Si O O O Hf O O O Hf Hf O Hf O O O O O O O O O O Hf O O O Hf O O O Hf O O O O O Hf O O O Hf O Hf O Hf Hf O Hf O O O O O Hf Hf O Hf Hf O O O Hf O Hf Hf O O Hf O O O Hf O Hf Hf Yb O Ra Yb O O O O O Yb O Yb Ra O O Ra O Ra", "tags": "000011000110111111111010000111101010110101001101010011001110000000001100122111212212122122211111112122112221221221221211122211112212211221222111111111111111111111", "positions_angstrom": [[4.75, 7.036, 8.426], [2.42, 5.132, 5.68], [0.911, 1.338, 5.945], [9.968, 1.146, 5.176], [6.85, 0.156, 12.215], [7.38, 5.677, 9.091], [4.015, 5.354, 6.058], [6.361, 6.863, 8.636], [9.177, 10.267, 5.609], [0.068, 6.434, 11.645], [6.606, 1.187, 9.825], [8.077, 5.046, 7.778], [0.158, 0.769, 12.505], [3.171, 10.211, 9.605], [8.529, 6.267, 10.115], [1.526, 8.049, 16.994], [2.508, 4.325, 10.352], [9.15, 4.185, 11.584], [4.23, 0.663, 8.769], [2.195, 9.023, 8.966], [1.629, 4.743, 9.146], [4.184, 5.686, 7.666], [4.451, 8.016, 11.181], [8.884, 2.545, 7.89], [4.571, 6.675, 5.269], [6.017, 2.934, 6.032], [1.333, 4.062, 6.273], [6.179, 1.376, 11.432], [3.474, 7.569, 12.413], [6.774, 4.532, 10.142], [4.211, 9.514, 10.682], [9.097, 10.41, 7.249], [9.792, 5.354, 10.685], [2.568, 8.235, 5.289], [2.145, 0.523, 10.628], [8.727, 3.839, 6.917], [7.35, 7.767, 16.903], [4.722, 1.847, 11.856], [7.56, 3.459, 5.828], [8.169, 8.086, 15.481], [10.188, 4.301, 6.28], [7.231, 2.589, 11.88], [1.618, 2.688, 5.439], [0.97, 7.788, 8.641], [1.63, 6.36, 8.78], [-0.095, 8.029, 11.317], [4.386, 8.223, 7.365], [5.944, 7.692, 11.605], [6.209, 0.022, 7.284], [10.322, 8.155, 9.698], [0.701, 8.116, 7.107], [10.209, 9.089, 5.088], [9.591, 0.741, 9.665], [1.5, 10.512, 12.023], [6.171, 10.5, 5.654], [0.667, 1.459, 7.544], [9.032, 8.638, 11.932], [7.057, 5.188, 12.711], [4.111, 7.057, 9.9], [5.818, 1.536, 5.193], [7.659, 10.104, 5.079], [1.819, 3.884, 7.795], [4.148, 8.184, 5.743], [5.887, 1.155, 8.394], [1.2, 8.951, 5.803], [4.926, 4.071, 5.64], [9.696, 1.158, 8.135], [5.078, 9.391, 5.153], [4.92, 3.57, 14.362], [7.528, 4.137, 11.596], [1.77, 10.483, 5.814], [5.759, 2.565, 7.603], [8.861, 6.749, 14.912], [3.416, 3.101, 23.142], [-0.585, 10.104, 21.553], [7.344, 10.241, 18.669], [5.228, 2.978, 17.402], [5.467, 10.012, 19.406], [6.082, 8.351, 22.039], [2.455, 6.989, 17.852], [3.418, 6.6, 23.14], [2.272, 1.352, 23.563], [3.387, 1.747, 18.891], [4.715, 8.349, 23.511], [1.127, 8.884, 11.932], [-0.582, 6.603, 21.553], [4.666, 10.103, 21.555], [1.937, 9.594, 17.382], [-0.537, 4.851, 23.508], [7.192, 3.101, 21.75], [7.194, 6.601, 21.748], [2.972, 8.496, 14.08], [5.826, 8.141, 19.942], [4.249, 9.695, 15.046], [6.916, 5.061, 16.612], [3.952, 7.098, 19.383], [0.716, 4.859, 19.935], [4.97, 9.681, 17.538], [7.522, 4.851, 23.561], [-0.252, 6.535, 19.322], [4.663, 3.102, 21.554], [2.274, 8.352, 23.562], [0.327, 4.452, 15.326], [8.45, 7.429, 19.235], [-0.588, 3.1, 21.55], [8.667, 3.1, 23.138], [2.271, 4.852, 23.566], [3.379, 8.962, 19.562], [4.713, 4.85, 23.511], [8.67, 10.1, 23.141], [5.758, 1.31, 15.509], [8.667, 6.6, 23.138], [-0.534, 1.352, 23.51], [9.137, 4.938, 15.971], [0.831, 4.851, 22.037], [1.944, 10.102, 21.751], [6.292, 3.212, 15.677], [4.666, 6.6, 21.554], [0.744, 8.281, 19.949], [1.552, 7.943, 15.373], [5.14, 6.86, 17.805], [7.524, 1.353, 23.566], [3.418, 10.101, 23.14], [6.081, 1.351, 22.04], [6.244, 4.786, 19.689], [1.503, 10.04, 19.315], [8.772, 9.103, 18.037], [3.395, 4.529, 19.194], [1.941, 3.102, 21.752], [1.945, 6.6, 21.751], [7.044, 6.092, 18.294], [4.714, 1.353, 23.512], [0.83, 1.35, 22.036], [5.331, 8.271, 16.093], [4.146, 7.144, 15.095], [7.193, 10.102, 21.757], [0.832, 8.351, 22.037], [5.947, 1.486, 19.949], [7.524, 8.348, 23.565], [-0.535, 8.352, 23.509], [6.08, 4.851, 22.037], [9.093, 5.282, 18.02], [1.802, 3.162, 19.298], [4.904, 3.188, 19.334], [8.846, 0.319, 11.495], [-0.327, 10.373, 18.444], [0.226, 1.594, 15.331], [4.044, 1.027, 16.86], [0.868, 3.004, 17.697], [0.037, 7.598, 17.545], [2.876, 1.864, 15.392], [9.01, 9.365, 15.966], [8.342, 3.148, 15.547], [7.537, 7.252, 12.698], [2.584, 10.424, 13.243], [4.3, 1.293, 13.914], [8.793, 2.132, 19.185], [6.856, 8.338, 14.53], [0.022, 4.619, 9.493], [4.246, 4.68, 12.007], [0.994, 1.404, 20.005], [2.83, 4.742, 16.101]]}, "run_times": ["melt and quench of 2 cells with the learned potential PET-MAD, 64 runs (162 atoms): 2,057 to 6,083 s each on 4 vCPUs (AMD EPYC, Intel Xeon).", "r²SCAN relaxation in VASP, 128 runs (162 atoms): 1,213 to 7,098 s each on 16 vCPUs (AMD EPYC, Intel Xeon).", "HSE06 single point in VASP, 4 runs (162 atoms): 1,849 to 2,240 s each on 16 vCPUs (AMD EPYC, Intel Xeon)."]}